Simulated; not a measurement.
{"material": "amorphous Ta₀.₇Zr₀.₃O₂.₃₅ on SiGe", "family": "amorphous insulators on silicon, germanium and other cubic channels", "design": {"channel": "SiGe", "host": "Ta", "guest": "Zr", "share": 0.3, "nitrogen": 0}, "what": "one cell of amorphous Ta₀.₇Zr₀.₃O₂.₃₅", "formula": "Ta20Zr9O68", "method": "Quenched from the melt with the learned potential PET-MAD, which also gave the vibrations, and relaxed with its cell in r²SCAN (our DFT code). The gap with vibrations is from one snapshot, so its difference from the gap at rest is noisy. A gap is at Γ. It passes over one filled level for every 20 anions, and up to as many empty ones that are spread over fewer than ten atoms. The optical permittivity is from r²SCAN in VASP.", "check_against_measurements": {"summary": "This method failed its check, against internal photoemission from one group on 12 channels and photoemission from seven groups on silicon. Between channels, a change in the insulator's conduction edge over the channel's valence edge was 0.68 eV off (root mean square), where 0.5 was allowed and predicting no change gives 0.70. A change of insulator was 0.69 eV off for electrons, against 0.64, and 0.87 for holes, against 0.92. Without silica, both were about twice as far off as predicting no change. Against internal photoemission, the conduction edges of insulators other than silica lay 0.5 eV too low on silicon, on average, and 0.5 eV too high on germanium. Barriers for holes were 0.7 eV too high on average, and Al₂O₃'s and HfO₂'s on silicon 0.9 to 2.3 eV too high. Nine of the alloy channels weren't compared, SiGe among them. The channel's gap, which the barrier for electrons subtracts, is unchecked, as are the density, the permittivity and the bonds.", "properties": {}}, "caveats": ["By our own rule, a cell is partly crystallised if its cations' strongest Bragg peak is over half a perfect crystal's. Glassy ones have 0.15 to 0.4 of it, and some lie between.", "The hybrid's gaps of these glasses can miss those of real films by about 2 eV either way. Silica's is 9.9 eV against a measured 8.9 (Afanas'ev and Stesmans, 2000)."], "quench_ps": 13.8, "partly_crystallised": false, "density_g_cm3": 6.745, "optical_permittivity_zz": 4.16, "gap_ev": {"r2scan": 3.953, "hse06": 4.989, "dielectric_dependent_pbe0": 5.67, "dielectric_dependent_pbe0_with_vibrations": 5.698}, "cations": {"Ta": {"anions_around": 5.6, "median_bond_angstrom": 1.963}, "Zr": {"anions_around": 6.444, "median_bond_angstrom": 2.13}}, "largest_force_left_ev_angstrom": 0.054, "structure_from_learned_potential": {"lattice_angstrom": [[11.089, 0.0, 0.0], [0.0, 11.089, 0.0], [0.0, 0.0, 11.089]], "sites_fractional": [["Ta", 0.2779, 0.4399, 0.9906], ["O", 0.8059, 0.0621, 0.835], ["Ta", 0.3484, 0.5737, 0.4536], ["O", 0.1936, 0.5787, 0.0667], ["O", 0.0741, 0.3284, 0.5409], ["O", 0.5572, 0.9595, 0.1029], ["Ta", 0.5125, 0.0861, 0.2071], ["Ta", 0.6413, 0.6383, 0.13], ["Ta", 0.2055, 0.8888, 0.9539], ["Ta", 0.7811, 0.6433, 0.8898], ["Ta", 0.7197, 0.7452, 0.3981], ["Zr", 0.8917, 0.3085, 0.5158], ["Zr", 0.8024, 0.4424, 0.2747], ["O", 0.9373, 0.0183, 0.291], ["O", 0.5189, 0.9392, 0.5735], ["O", 0.403, 0.3969, 0.099], ["O", 0.9364, 0.6424, 0.9801], ["O", 0.6443, 0.7018, 0.5369], ["Ta", 0.1235, 0.8148, 0.6522], ["O", 0.7458, 0.3606, 0.6386], ["O", 0.5925, 0.8998, 0.8535], ["O", 0.277, 0.878, 0.6217], ["O", 0.5263, 0.4253, 0.685], ["O", 0.6251, 0.4786, 0.2157], ["O", 0.9126, 0.2287, 0.6962], ["O", 0.0298, 0.6761, 0.2717], ["Ta", 0.1967, 0.2228, 0.5014], ["O", 0.9582, 0.4717, 0.1483], ["O", 0.9267, 0.2737, 0.9261], ["Zr", 0.8817, 0.0502, 0.6544], ["O", 0.1794, 0.5648, 0.4324], ["O", 0.3229, 0.8314, 0.0627], ["O", 0.6788, 0.3028, 0.9005], ["O", 0.0594, 0.6621, 0.6159], ["O", 0.7119, 0.9109, 0.3904], ["Ta", 0.0493, 0.6574, 0.1042], ["O", 0.6254, 0.6224, 0.7954], ["O", 0.5556, 0.1751, 0.0519], ["O", 0.7998, 0.7649, 0.7792], ["O", 0.6835, 0.5187, 0.0051], ["Zr", 0.9289, 0.0917, 0.9654], ["O", 0.3044, 0.3307, 0.4249], ["O", 0.16, 0.1794, 0.3329], ["O", 0.3385, 0.5508, 0.6233], ["Ta", 0.8379, 0.1428, 0.2339], ["O", 0.4857, 0.6623, 0.0734], ["O", 0.683, 0.114, 0.3001], ["Ta", 0.8073, 0.335, 0.8031], ["O", 0.3283, 0.8712, 0.3084], ["O", 0.3652, 0.5401, 0.8842], ["O", 0.5211, 0.1315, 0.8089], ["O", 0.7223, 0.3849, 0.4262], ["O", 0.4952, 0.0169, 0.374], ["O", 0.3041, 0.0164, 0.88], ["O", 0.4535, 0.7393, 0.7163], ["O", 0.9016, 0.2743, 0.3317], ["O", 0.323, 0.2901, 0.8981], ["Ta", 0.3748, 0.9094, 0.4776], ["O", 0.082, 0.0101, 0.9483], ["O", 0.5702, 0.7463, 0.2694], ["O", 0.1767, 0.7883, 0.8243], ["O", 0.2855, 0.1915, 0.6556], ["Ta", 0.6425, 0.0435, 0.482], ["O", 0.774, 0.6353, 0.2643], ["Zr", 0.6334, 0.0411, 0.9432], ["Zr", 0.5986, 0.3515, 0.0795], ["O", 0.1848, 0.3386, 0.1307], ["O", 0.7286, 0.7421, 0.0264], ["Ta", 0.021, 0.6367, 0.4436], ["O", 0.5025, 0.2612, 0.2519], ["O", 0.3455, 0.6189, 0.2714], ["Ta", 0.3593, 0.1566, 0.8047], ["O", 0.7947, 0.1394, 0.5089], ["Ta", 0.4035, 0.7562, 0.201], ["O", 0.0076, 0.9262, 0.6962], ["Ta", 0.5903, 0.3655, 0.5388], ["O", 0.1144, 0.4056, 0.9286], ["O", 0.5596, 0.2008, 0.5277], ["Ta", 0.0267, 0.3454, 0.0612], ["O", 0.267, 0.0441, 0.4681], ["O", 0.345, 0.1045, 0.1879], ["O", 0.7907, 0.0597, 0.0771], ["O", 0.9888, 0.1865, 0.1213], ["O", 0.764, 0.3023, 0.1533], ["O", 0.8769, 0.7379, 0.4577], ["Zr", 0.626, 0.8082, 0.7056], ["O", 0.85, 0.4932, 0.818], ["O", 0.0994, 0.8376, 0.4693], ["O", 0.3953, 0.7321, 0.4755], ["Zr", 0.0938, 0.0012, 0.3833], ["Zr", 0.3186, 0.2737, 0.2467], ["Ta", 0.4581, 0.5771, 0.7479], ["O", 0.0912, 0.8153, 0.0718], ["O", 0.035, 0.0938, 0.5213], ["O", 0.4923, 0.4731, 0.4474], ["O", 0.7276, 0.9586, 0.6208], ["O", 0.9275, 0.495, 0.4311]]}, "structure_after_r2scan": {"lattice_angstrom": [[11.175, -0.052, 0.006], [-0.052, 10.879, 0.05], [0.006, 0.05, 11.194]], "sites_fractional": [["Ta", 0.2766, 0.444, 0.9898], ["O", 0.8146, 0.0818, 0.8258], ["Ta", 0.3517, 0.5733, 0.4449], ["O", 0.1913, 0.5834, 0.0655], ["O", 0.0776, 0.3341, 0.5315], ["O", 0.5157, 0.9171, 0.1588], ["Ta", 0.5084, 0.0785, 0.216], ["Ta", 0.6349, 0.6327, 0.1386], ["Ta", 0.2014, 0.889, 0.947], ["Ta", 0.7733, 0.6414, 0.8962], ["Ta", 0.7146, 0.737, 0.4024], ["Zr", 0.8957, 0.3128, 0.5094], ["Zr", 0.8059, 0.4394, 0.2716], ["O", 0.9391, 0.0136, 0.2904], ["O", 0.5195, 0.9409, 0.5785], ["O", 0.4045, 0.3932, 0.0929], ["O", 0.929, 0.638, 0.9851], ["O", 0.6496, 0.6979, 0.5475], ["Ta", 0.1187, 0.8078, 0.6532], ["O", 0.7523, 0.3605, 0.6393], ["O", 0.6028, 0.9171, 0.8552], ["O", 0.272, 0.8713, 0.6219], ["O", 0.5326, 0.4286, 0.687], ["O", 0.6258, 0.4676, 0.2176], ["O", 0.9246, 0.2351, 0.6886], ["O", 0.0339, 0.6821, 0.2679], ["Ta", 0.1993, 0.2293, 0.4962], ["O", 0.9621, 0.4692, 0.1491], ["O", 0.9315, 0.272, 0.9257], ["Zr", 0.8889, 0.054, 0.6471], ["O", 0.1821, 0.5722, 0.4345], ["O", 0.3089, 0.8325, 0.0654], ["O", 0.6839, 0.2839, 0.898], ["O", 0.0506, 0.6552, 0.6145], ["O", 0.7064, 0.906, 0.3991], ["Ta", 0.0458, 0.66, 0.1023], ["O", 0.6219, 0.6259, 0.8017], ["O", 0.566, 0.1482, 0.0586], ["O", 0.7989, 0.7675, 0.7888], ["O", 0.6721, 0.5096, 0.0083], ["Zr", 0.9328, 0.0861, 0.9662], ["O", 0.3059, 0.3427, 0.4178], ["O", 0.1662, 0.181, 0.3301], ["O", 0.342, 0.5505, 0.6211], ["Ta", 0.8363, 0.135, 0.2305], ["O", 0.4813, 0.6649, 0.0821], ["O", 0.6831, 0.1076, 0.2988], ["Ta", 0.8142, 0.3271, 0.8004], ["O", 0.3202, 0.8727, 0.318], ["O", 0.3611, 0.5432, 0.8807], ["O", 0.5139, 0.1486, 0.7924], ["O", 0.7281, 0.3901, 0.4272], ["O", 0.4916, 0.0252, 0.3847], ["O", 0.3087, 0.0111, 0.8707], ["O", 0.4553, 0.7463, 0.72], ["O", 0.9003, 0.2695, 0.3274], ["O", 0.3164, 0.2881, 0.8998], ["Ta", 0.3738, 0.9092, 0.4841], ["O", 0.0896, 0.02, 0.9329], ["O", 0.5744, 0.7278, 0.2823], ["O", 0.1704, 0.7824, 0.823], ["O", 0.2796, 0.2016, 0.6528], ["Ta", 0.6433, 0.0442, 0.4865], ["O", 0.7758, 0.6295, 0.2627], ["Zr", 0.6418, 0.0782, 0.9072], ["Zr", 0.5992, 0.3432, 0.0834], ["O", 0.1862, 0.3389, 0.129], ["O", 0.7217, 0.7368, 0.0321], ["Ta", 0.0235, 0.6411, 0.4395], ["O", 0.5038, 0.261, 0.249], ["O", 0.3545, 0.6266, 0.2783], ["Ta", 0.3512, 0.1612, 0.7988], ["O", 0.7969, 0.1414, 0.5067], ["Ta", 0.4065, 0.7773, 0.1971], ["O", 0.0063, 0.9239, 0.6942], ["Ta", 0.5978, 0.3713, 0.542], ["O", 0.1161, 0.4073, 0.9283], ["O", 0.5648, 0.2046, 0.5297], ["Ta", 0.0293, 0.3436, 0.0604], ["O", 0.2633, 0.0466, 0.4746], ["O", 0.3451, 0.1058, 0.1887], ["O", 0.7935, 0.0539, 0.0738], ["O", 0.991, 0.1801, 0.1183], ["O", 0.7662, 0.2965, 0.1492], ["O", 0.875, 0.7338, 0.4517], ["Zr", 0.6278, 0.8107, 0.7113], ["O", 0.8438, 0.4886, 0.8254], ["O", 0.0947, 0.8342, 0.4703], ["O", 0.4015, 0.7337, 0.4803], ["Zr", 0.097, 0.0002, 0.3811], ["Zr", 0.3217, 0.2791, 0.2428], ["Ta", 0.454, 0.5789, 0.7441], ["O", 0.0784, 0.8226, 0.06], ["O", 0.0342, 0.0964, 0.5147], ["O", 0.4991, 0.4756, 0.4499], ["O", 0.7283, 0.9652, 0.6272], ["O", 0.9337, 0.4932, 0.4222]]}, "run_times": ["r²SCAN and HSE06 on the channel's crystal in our DFT code (8 atoms): 40 s on 16 vCPUs (AMD EPYC).", "melt, quench and vibrations of the glass with PET-MAD, 6 runs (97 atoms): 1,960 to 2,048 s each on 4 vCPUs (AMD EPYC).", "r²SCAN relaxation of the glass in our DFT code, 6 runs (97 atoms): 258 to 1,275 s each on 16 vCPUs (AMD EPYC, Intel Xeon).", "levels of the glass in our DFT code, once with HSE06 and twice with dielectric-dependent PBE0, 6 runs (97 atoms): 197 to 772 s each on 16 vCPUs (AMD EPYC, Intel Xeon).", "melt and quench of the insulator on the channel with PET-MAD, 10 runs (218 atoms): 694 to 1,165 s each on 16 vCPUs (AMD EPYC, Intel Xeon).", "r²SCAN relaxation of the stack in our DFT code, 10 runs (218 atoms): 186 to 633 s each on 16 vCPUs (AMD EPYC, Intel Xeon)."]}